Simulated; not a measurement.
{"formula": "Ni2PdAs", "space_group": "Cmcm", "property": "orbital make-up of the electronic states", "method": {"name": "r²SCAN, with Löwdin's projections of the states", "program": "our DFT code", "known_error": "In our tests on 61 crystals, our DFT code and VASP agreed within 0.05 eV on a centre and 1 point on a share nine times in ten, but another choice of orbitals often changes a share by 10 to 60% of itself, and typically moves a centre by 0.1 eV, or by 0.3 for an early metal's d and 0.7 for a metal's p."}, "notes": ["Our DFT code projects the states on free atoms' orbitals, made orthogonal by Löwdin's method, and our own script averages over energy, so counts and shares are approximate.", "A shell's centre is the mean energy of the middle 80% of its filled states, over all its element's atoms, and its marks are the means around their 10% and 90% points. Its count includes its share of the bonds, so a formally empty shell has one too.", "Energies are from the Fermi level, and states are counted down to −12 eV, or −17 for As 4s and As 4p. A shell may have gaps between its marks, so its centre is a mean and needn't be a level. Weight in a distant band can pull a mark far out, and the centre too.", "Densities of states are of both spins, and are converged to about 5%, except beside narrow peaks and in dips. Those at the Fermi level are averaged over about 0.1 eV, so beside a steep edge they take in its tail.", "The rest of the states lies in shells that aren't named, such as most elements' outer s, or in no orbital, as between the atoms. Most metals' empty p shells aren't projected on, so their neighbours' counts and shares take in part of that weight."], "values": {"filled_shells": {"Ni 3d": {"electrons_per_atom": 8.9, "centre_eV": -1.86, "lower_mark_eV": -3.8, "upper_mark_eV": -0.7}, "Pd 4d": {"electrons_per_atom": 9.2, "centre_eV": -3.16, "lower_mark_eV": -5.3, "upper_mark_eV": -1.3}, "As 4s": {"electrons_per_atom": 1.6, "centre_eV": -12.88, "lower_mark_eV": -13.8, "upper_mark_eV": -7.3}, "As 4p": {"electrons_per_atom": 3.7, "centre_eV": -5.52, "lower_mark_eV": -7.3, "upper_mark_eV": -2.1}}, "states_at_the_fermi_level_per_eV_per_atom": 0.47, "mean_states_per_eV_per_atom_in_ranges_from_the_fermi_level": {"−1.5 to 0 eV": 1.49, "−0.3 to 0 eV": 0.54, "0 to 0.3 eV": 0.42, "0 to 1.5 eV": 0.4}, "shares_at_the_fermi_level_percent": {"Ni 3d": 58, "As 4p": 15, "Pd 4d": 12, "As 4s": 3, "the rest": 11}, "states_at_the_fermi_level_per_eV_per_atom_of_its_element": {"Ni 3d": 0.54, "Pd 4d": 0.22, "As 4s": 0.065, "As 4p": 0.28}}, "structure": {"cell": {"a": 3.592, "b": 8.679, "c": 6.621}, "sites": [["Ni", "8f", 0, 0.1396, 0.0529], ["Pd", "4c", 0, 0.4441, 0.25], ["As", "4c", 0, 0.7291, 0.25]], "relaxed_in": "r²SCAN", "starting_structure": "a calculated one from the Alexandria database"}, "ground_state": {"method": "r²SCAN", "program": "our DFT code", "energy_above_hull_meV_per_atom": 23, "magnetic_order": "none"}, "notes_on_the_results": {"notes": ["Within 1.5 eV of the Fermi level the density of states, per eV and atom and averaged over about 0.1 eV, is highest (2.96) at the lower end of that range. Within 1.5 eV of the Fermi level it is lowest (0.33) at +0.45 eV."]}, "run_times": {"this_property": ["Our DFT code, r²SCAN single point with density of states (8 atoms, 726 k-points, 4,000-point k-mesh for the density of states): 31 s on 16 vCPUs (AMD EPYC)."]}}